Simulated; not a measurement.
{"formula": "C10H18I2O4Sn", "space_group": "C2/c", "property": "band gap", "method": {"name": "HSE06, without phonons or spin–orbit coupling, but for the values that name the coupling", "program": "dft", "known_error": "In our tests on crystals of molecules or rare-gas atoms, HSE06's gap was 2 to 4.6 eV narrower than our G₀W₀'s and 3.8 narrower than one measured band gap, though 0.3 above one edge of absorption."}, "notes": ["The change that spin–orbit coupling makes to the gap is from HSE06 made self-consistent with it."], "structure": {"cell": {"a": 20.753, "b": 9.075, "c": 9.516, "beta": 115.86}, "sites": [["Sn", "4e", 0, 0.2061, 0.25], ["H", "8f", 0.0165, 0.1507, 0.5413], ["H", "8f", 0.0511, 0.3264, 0.5301], ["H", "8f", 0.0582, 0.3892, 0.9395], ["H", "8f", 0.1035, 0.237, 0.0516], ["H", "8f", 0.1435, 0.337, 0.8333], ["H", "8f", 0.2022, 0.2338, 0.6743], ["H", "8f", 0.2139, 0.4679, 0.9188], ["H", "8f", 0.2267, 0.1367, 0.2401], ["H", "8f", 0.2394, 0.2765, 0.1247], ["C", "8f", 0.0049, 0.2535, 0.4758], ["C", "8f", 0.0643, 0.3229, 0.0407], ["C", "8f", 0.0987, 0.4173, 0.1836], ["C", "8f", 0.1849, 0.3985, 0.8166], ["C", "8f", 0.2331, 0.2994, 0.7784], ["O", "8f", 0.082, 0.4128, 0.2928], ["O", "8f", 0.149, 0.4959, 0.6822], ["I", "8f", 0.119, 0.0111, 0.3565]], "relaxed_in": "r²SCAN+rVV10", "starting_structure": "a measured one from the Crystallography Open Database"}, "values": {"band_gap_eV": 4.73, "gap_type": "direct", "valence_top_at": "Γ", "conduction_bottom_at": "Γ", "least_direct_gap_eV": 4.73, "band_gap_with_spin_orbit_eV": 4.56, "least_direct_gap_with_spin_orbit_eV": 4.56}, "ground_state": {"method": "r²SCAN+rVV10", "program": "dft", "energy_above_hull_meV_per_atom": 130, "band_gap_eV": 4.04, "band_gap_with_spin_orbit_eV": 3.88, "magnetic_order": "none"}, "run_times": {"this_property": ["HSE06 single point with band energies (70 atoms, 9 k-points, bands at 7 k-points): 55 s on 32 vCPUs (Intel Xeon).", "HSE06 single point (70 atoms, 6 k-points): 34 s on 32 vCPUs (Intel Xeon).", "HSE06+SOC single point (70 atoms, 6 k-points): 2.0 min on 32 vCPUs (Intel Xeon).", "Together these used 1.9 vCPU-hours."]}}